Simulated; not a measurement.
{"material": "amorphous Al₅₀Ti₂₇Ta₁₇Hf₆ oxide", "family": "amorphous high-κ oxides", "design": {"base": "Al", "second": "Hf", "second_percent": 6, "third": "Ti", "third_percent": 27, "fourth": "Ta", "fourth_percent": 17, "nitrogen": 0}, "nominal_atomic_percent": {"Al": 17.64, "Hf": 2.12, "O": 64.73, "Ta": 6.0, "Ti": 9.52}, "method": "One cell of this glass, which learned potentials quenched from the melt and DFT then relaxed. One cell's values scatter about the glass's. Springs kept the hot anions from pairing. So fast a quench leaves more disorder than a real glass has, and the composition may really crystallise or unmix. VASP then calculated the cells in r²SCAN+rVV10 at one k-point, without spin. A cell counts as relaxed if no force is over 0.15 eV/Å. A learned potential proposes how the ions follow a strain or a field, and directions in which it slides are pinned. That can leave one cell's modulus a fifth too high. The moduli are Voigt's averages, an upper bound. Neighbours are counted within 1.32 times the cation's usual distance to its three nearest anions, and their means are over the cations. The mean bond length averages each kind of bond's median. The formation energy is from the elements' crystals and molecules, whose runs had their own cutoff and k-meshes, with no correction. The electrons' responses are plain r²SCAN's. The spectrum is of independent electrons on a finer mesh, with the empty bands raised by HSE06's shift. Tauc's line is fitted where α is 30,000 to 200,000 per cm, and no gap is given where it ends well below the cells' lowest transitions. The index is at 633 nm, from ε∞ in a finite field, with that spectrum's dispersion.", "check_against_measurements": {"summary": "Against measurements on dense films and bulk glasses of oxides and oxynitrides, this method's mean error, and its root-mean-square error in a change, were: density 1% low and 5% (45 cases); Young's modulus 18% low and 21% (29 cases); index 1% high and 3% (34 cases); dielectric constant κ 3% low and 37% (76 cases); Tauc gap 13% low and 23% (31 cases, and 1 with no value). Over amorphous materials of all sorts, they were 1% high and 2% for 50 bond lengths, and 1% high and 13% for 53 coordination numbers. No formation energy or thermal conductivity was compared.", "properties": {"density": {"bar": "met", "least_change_taken_as_resolved": "12%"}, "Young's modulus": {"bar": "missed, with an error in a change of 21% (23% among films), against a bar of 11% and 64% for predicting no change", "least_change_taken_as_resolved": "26%"}, "refractive index": {"bar": "missed, with an error in a change of 4.1% among films, against a bar of 3.5% and 19% for predicting no change", "least_change_taken_as_resolved": "7%"}, "dielectric constant κ": {"bar": "missed, with an error in a change of 37% (45% among films), against a bar of 15% and 90% for predicting no change", "least_change_taken_as_resolved": "57%"}, "Tauc gap": {"bar": "missed, with an error in a change of 23%, against a bar of 9% and 39% for predicting no change", "least_change_taken_as_resolved": "26%"}, "mean bond length": {"bar": "missed, with an error in a change of 2.7% among films, against a bar of 2% and 22% for predicting no change", "least_change_taken_as_resolved": "4%"}, "mean coordination number": {"bar": "missed, with an error in a change of 13% (15% among films), against a bar of 10% and 69% for predicting no change", "least_change_taken_as_resolved": "17%"}}}, "atoms_in_the_cell": {"Al": 18, "Hf": 3, "O": 66, "Ta": 6, "Ti": 9}, "density_g_per_cm3": 4.808, "mean_coordination": 5.028, "mean_bond_length_angstrom": 1.905, "formation_energy_ev_per_atom": -3.231, "failures": ["It gave no elastic constants. They came out unstable, which this method's noise can cause."], "structure_from_the_learned_potential": {"cubic_cell_side_angstrom": 10.747, "positions_angstrom": {"Al": [[1.287, 5.381, 1.413], [6.291, 5.689, 1.47], [9.232, 4.354, 1.623], [3.247, 4.787, 7.274], [8.346, 1.422, 2.05], [4.056, 7.783, 8.342], [8.796, 4.29, 6.496], [2.373, 6.461, 9.92], [8.147, 9.187, 1.908], [3.595, 10.616, 9.456], [9.94, 1.413, 5.767], [0.074, 10.532, 2.938], [2.126, 3.17, 0.27], [4.028, 2.696, 2.65], [9.028, 6.496, 2.997], [0.515, 2.5, 2.846], [1.813, 1.88, 5.056], [0.489, 5.1, 4.693]], "Hf": [[7.228, 0.187, 9.877], [5.39, 8.33, 0.222], [5.077, 1.967, 7.274]], "O": [[4.859, 1.119, 2.728], [2.95, 5.287, 5.594], [7.288, 9.362, 0.41], [6.406, 1.938, 8.943], [8.539, 7.283, 4.43], [4.53, 4.167, 3.39], [9.219, 7.765, 1.741], [7.271, 8.949, 5.671], [3.197, 1.111, 6.118], [3.214, 6.224, 8.271], [1.097, 3.608, 1.627], [7.54, 5.015, 5.498], [4.685, 9.859, 4.587], [2.583, 1.769, 3.393], [9.896, 7.903, 6.873], [0.918, 6.828, 4.755], [7.829, 5.388, 2.282], [4.281, 9.454, 1.839], [2.263, 5.555, 2.867], [10.385, 5.156, 6.289], [0.956, 0.181, 8.659], [4.664, 3.817, 7.158], [6.749, 9.102, 3.004], [1.108, 2.263, 9.925], [5.677, 4.111, 0.937], [1.423, 7.077, 0.725], [9.495, 2.725, 2.277], [1.821, 9.875, 2.902], [8.399, 3.899, 0.075], [6.723, 6.67, 0.057], [2.417, 4.88, 10.721], [0.771, 1.712, 6.511], [5.483, 6.734, 4.401], [9.008, 7.165, 9.425], [10.722, 9.249, 0.002], [3.644, 7.71, 10.166], [9.253, 0.746, 10.076], [8.872, 2.638, 6.207], [7.077, 7.009, 7.214], [5.351, 10.569, 7.209], [5.153, 6.986, 1.936], [1.044, 3.437, 4.424], [7.552, 1.156, 3.553], [5.774, 1.747, 5.41], [0.121, 1.159, 4.13], [0.706, 6.707, 9.121], [6.406, 4.718, 9.085], [3.197, 9.415, 8.221], [1.96, 9.321, 5.758], [5.197, 10.286, 10.093], [3.391, 2.212, 1.047], [3.28, 7.754, 3.817], [7.17, 1.623, 0.721], [4.601, 8.167, 6.641], [10.283, 5.543, 0.786], [9.368, 10.563, 6.034], [3.525, 1.464, 8.676], [8.702, 5.184, 8.064], [0.781, 0.947, 1.618], [9.207, 10.58, 2.093], [2.016, 3.676, 7.82], [5.789, 7.919, 8.922], [2.527, 10.608, 0.124], [10.176, 5.209, 3.238], [7.688, 9.836, 8.302], [10.451, 9.121, 4.008]], "Ta": [[6.748, 3.325, 10.367], [0.292, 0.377, 10.352], [3.044, 0.227, 1.918], [10.363, 7.398, 0.036], [3.685, 9.875, 6.301], [3.699, 5.761, 3.994]], "Ti": [[6.487, 8.995, 7.32], [5.065, 8.417, 3.314], [10.128, 6.413, 7.808], [6.001, 0.593, 4.123], [7.252, 6.311, 8.98], [9.216, 8.922, 5.514], [7.054, 6.675, 5.397], [1.529, 8.374, 4.282], [1.743, 1.94, 8.116]]}}, "structure_relaxed_by_dft": {"cubic_cell_side_angstrom": 10.747, "positions_angstrom": {"Al": [[1.276, 5.386, 1.411], [6.278, 5.69, 1.478], [9.245, 4.344, 1.637], [3.237, 4.796, 7.286], [8.317, 1.41, 2.102], [4.069, 7.791, 8.343], [8.793, 4.269, 6.511], [2.373, 6.48, 9.922], [8.167, 9.169, 1.881], [3.591, 10.624, 9.465], [9.935, 1.393, 5.757], [0.074, 10.515, 2.929], [2.102, 3.182, 0.255], [4.0, 2.713, 2.628], [9.022, 6.496, 2.988], [0.513, 2.485, 2.847], [1.814, 1.877, 5.056], [0.482, 5.098, 4.682]], "Hf": [[7.228, 0.191, 9.884], [5.393, 8.333, 0.239], [5.073, 1.992, 7.303]], "O": [[4.845, 1.146, 2.718], [3.01, 5.274, 5.596], [7.293, 9.361, 0.396], [6.417, 1.935, 8.946], [8.568, 7.238, 4.453], [4.532, 4.177, 3.354], [9.228, 7.75, 1.731], [7.295, 8.916, 5.664], [3.198, 1.124, 6.102], [3.201, 6.245, 8.266], [1.073, 3.606, 1.619], [7.53, 4.986, 5.512], [4.73, 9.89, 4.57], [2.564, 1.774, 3.379], [9.9, 7.881, 6.867], [0.952, 6.814, 4.795], [7.826, 5.391, 2.279], [4.306, 9.466, 1.837], [2.238, 5.562, 2.87], [10.37, 5.143, 6.276], [0.962, 0.171, 8.654], [4.667, 3.844, 7.279], [6.785, 8.935, 2.951], [1.093, 2.26, 9.919], [5.692, 4.107, 0.929], [1.425, 7.086, 0.724], [9.472, 2.716, 2.324], [1.824, 9.866, 2.891], [8.433, 3.873, 0.087], [6.716, 6.681, 0.075], [2.399, 4.886, 10.71], [0.763, 1.695, 6.504], [5.484, 6.736, 4.402], [9.012, 7.171, 9.414], [10.709, 9.263, 0.038], [3.642, 7.736, 10.161], [9.245, 0.759, 10.073], [8.869, 2.607, 6.252], [7.071, 7.006, 7.213], [5.394, 10.606, 7.132], [5.095, 6.952, 1.936], [1.036, 3.433, 4.425], [7.523, 1.085, 3.604], [5.713, 1.94, 5.393], [0.125, 1.139, 4.129], [0.708, 6.718, 9.121], [6.432, 4.725, 9.103], [3.233, 9.441, 8.206], [1.968, 9.362, 5.714], [5.196, 10.289, 10.082], [3.366, 2.219, 1.029], [3.286, 7.765, 3.819], [7.169, 1.611, 0.749], [4.609, 8.182, 6.635], [10.278, 5.542, 0.768], [9.384, 10.535, 6.002], [3.518, 1.462, 8.669], [8.71, 5.177, 8.068], [0.769, 0.943, 1.616], [9.195, 10.578, 2.107], [2.006, 3.673, 7.808], [5.796, 7.923, 8.925], [2.515, 10.607, 0.118], [10.183, 5.218, 3.222], [7.691, 9.835, 8.304], [10.456, 9.082, 3.971]], "Ta": [[6.773, 3.317, 10.374], [0.282, 0.38, 10.354], [3.045, 0.226, 1.911], [10.362, 7.396, 0.037], [3.69, 9.886, 6.296], [3.706, 5.772, 3.973]], "Ti": [[6.503, 8.998, 7.313], [5.086, 8.414, 3.324], [10.14, 6.394, 7.797], [5.923, 0.707, 4.191], [7.26, 6.325, 8.99], [9.219, 8.89, 5.498], [7.062, 6.653, 5.403], [1.527, 8.361, 4.274], [1.72, 1.935, 8.109]]}}, "run_times": ["melt and quench on the learned potential PET-MAD-S 1.6 (with VASP's single points, to correct its pressure), 6 runs (99 to 102 atoms): 6,152 to 9,066 s each on 4 vCPUs (AMD EPYC).", "r²SCAN+rVV10 relaxation in VASP, 6 runs (99 to 102 atoms): 182 to 917 s each on 16 vCPUs (AMD EPYC, Intel Xeon).", "r²SCAN response to a field in VASP, 4 runs (99 to 102 atoms): 1,060 to 1,883 s each on 16 vCPUs (AMD EPYC).", "r²SCAN+rVV10 force constants in VASP, 4 runs (99 to 102 atoms): 555 to 1,122 s each on 16 vCPUs (AMD EPYC, Intel Xeon).", "r²SCAN+rVV10 elastic constants in VASP, 5 runs (99 to 102 atoms): 892 to 1,820 s each on 16 vCPUs (AMD EPYC, Intel Xeon).", "HSE06 levels in VASP, 4 runs (99 to 102 atoms): 200 to 237 s each on 16 vCPUs (AMD EPYC).", "r²SCAN optical spectrum in VASP, 4 runs (99 to 102 atoms): 458 to 896 s each on 16 vCPUs (AMD EPYC).", "r²SCAN+rVV10 elastic constants in VASP, with no result: 804 s on 16 vCPUs (Intel Xeon)."]}